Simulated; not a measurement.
{"step": "SiH2F2* → SiHF2* + H*", "face": "Rh(211)", "about": "Part of a network of reactions for the thermal atomic layer deposition of Rh on itself. The slab was cut from the crystal at rev-vdW-DF2's lattice (a = 3.811 Å), and is 8.4 Å thick, with its lowest 50% of atoms held. It has (111) terraces three atoms wide, between (100) steps. In rev-vdW-DF2's tests of this slab with Cl, CO and an adatom, a finer k-mesh than the energies' moved an energy of adsorption by up to 0.02 eV (1.3%), a wider cell (where the site was the same) by 0.006 eV (0.4%), and more held layers by 0.03 eV (1.7%), where the percentages are of those energies' mean size. The clean slab has no moment in rev-vdW-DF2, but r²SCAN+rVV10 has a magnetic state that is 2 meV an atom lower, which isn't used.", "method": "Plane-wave PAW DFT in our DFT code. rev-vdW-DF2 made the structures and vibrations, from starts that learned potentials proposed, and r²SCAN+rVV10, optB88-vdW and RPBE are single points on those structures. optB88-vdW is close kin to rev-vdW-DF2, so their agreement shows little, and RPBE has no dispersion, so it binds large fragments too weakly. A star marks what is adsorbed. Each fragment is alone in its cell on a clean face, where a film that grows is crowded and rough. Energies are electronic, with no zero-point energy unless they say so. The slab is Rh72, with its lowest 36 atoms held, in a cell of 1.07 nm² by 25 Å, with a dipole correction. Its k-mesh is 2×2 shifted for structures and 3×3 for energies, which are extrapolated from a Gaussian smearing of 0.2 eV. Each energy had a search for lower electronic states. rev-vdW-DF2's also tested for a magnet, and the other methods have spin only where it found one. Wavenumbers are with the slab held still, so by the reduced mass the stretch of a bond to one of its atoms is too low, by up to about half where that atom is much the lighter. Reactants and products are each at their lowest found, and apart, from runs that aren't among those timed here. For a metal complex that any cycle doses, a whole silane, H2, O2, O3 and N2O, that is only among the forms in which it lands from the gas. Free molecules and solids were relaxed in rev-vdW-DF2 too, in cells and meshes of their own, and each method has one cutoff for them and the slab. Atoms count as bonded within 1.22 times the sum of their covalent radii plus 0.1 Å, and hollows of different stacking aren't told apart.", "search": "The learned potential PET-MAD began 18 scans and 40 guesses with the bonds half made, and refined the lowest. DFT tried 1 of the lowest paths, and a lower one may exist. Moves between sites and conformers are taken to be faster than the step. One calculator jumped between all these structures, which is the likely cause of any warning on its trajectory's energy.", "known_errors": ["Against 15 barriers of small molecules on Ru, Rh, Ir and NiAl, derived from measurements (three are those of functionals that match molecular beams, one of them RPBE), the mean absolute error was 0.41 eV (46% of the mean size) in rev-vdW-DF2, 0.50 (55%) in r²SCAN+rVV10, 0.35 (39%) in optB88-vdW and 0.16 (18%) in RPBE. On average rev-vdW-DF2 put the 7 from the gas 0.56 eV (77%) too low, the 5 splittings on the surface 0.29 eV (31%) too low and the 3 recombinations 0.28 eV (22%) too high. In rev-vdW-DF2, 29 differences between them of over 0.2 eV (0.87 on average) were 58% off, and 86% had the right sign. So rev-vdW-DF2 missed our pass mark (0.2 eV and 25%, with differences under 50% off and 85% right in sign). RPBE met it. Trends between faces are barely tested. No measured case had a halogen, a precursor or a large ligand, or was on Mo or a silicide.", "A random 162 steps were searched again on PET-MAD alone, about three times as hard and from another seed. In rev-vdW-DF2 its top was over 0.1 eV lower (about 14% of a typical barrier) in 24, and that much higher in 11. Only 10 of the lower ones were converged saddles that lead to the products, and those were at most 0.5 eV lower.", "As a test of the program alone, VASP made r²SCAN+rVV10 single points on the same structures for 1099 steps of smaller fragments without spin. Its barriers differed from our DFT code's by a mean 0.004 eV (0.6% of their mean size), and by at most 0.03."], "outcome": "On the lowest proposed path DFT found no saddle, and its start relaxed straight to the products. The top is no stationary point: DFT relaxed it with its reacting coordinates held where PET-MAD's path was highest, and with springs on any other bond within the adsorbate that was about to part. Its distances from the slab were held too, as a first relaxation slid away from that point or was otherwise unsound.", "top_above_the_free_molecule_eV": {"r²SCAN+rVV10": -2.3, "optB88-vdW": -1.8, "RPBE": -1.21, "signs": "agree"}, "rates": {"about": "By transition-state theory, at kT/h over the highest in free energy of the top and the two sides, with no tunnelling, diffusion or count of equivalent paths. Where two fragments meet, a constant is per site, and is to be multiplied by both coverages. The adsorbate's atoms vibrate harmonically on a rigid slab, with imaginary modes and those under 50 cm⁻¹ raised to that, which understates the entropy of what is loosely bound.", "°C": [200, 300, 400], "backward": {"rev-vdW-DF2_zero_point_change_to_the_top_eV": -0.05, "rev-vdW-DF2_prefactor_over_the_top_at_300_°C_per_s": "6.7e+11", "log10_rate_constant_per_s": {"rev-vdW-DF2": [13.0, 13.1, 13.1], "r²SCAN+rVV10": [13.0, 13.1, 13.1], "optB88-vdW": [13.0, 13.1, 13.0], "RPBE": [13.0, 13.1, 13.1], "range": [0.0, 0.0, 0.1], "range_without_RPBE": [0.0, 0.0, 0.1]}}}, "in_rev-vdW-DF2": {"apart": {"SiHF2*": "Si to 1 Rh", "H*": "H to 2 Rh"}, "along_the_path": {"top": {"eV_against_the_top_on_the_structures_mesh": 0.0, "bonded": "Si to 2 Rh; H to 1 Rh (×2)"}, "after": {"eV_against_the_top_on_the_structures_mesh": -0.67, "parting_Si2–H3_Å": 2.64, "bonded": "Si to 2 Rh; H to 3 Rh; H to 2 Rh"}}, "at_the_top": {"bonds_to_the_slab_Å": {"Si2–Rh(s)": [2.21, 2.57], "H3–Rh(s)": [1.66], "H4–Rh(s)": [1.7]}, "own_bonds_Å": {"F1–Si2": 1.61, "Si2–H4": 1.77, "Si2–F5": 1.64}, "bader_charge_e": 0.25, "bader_charges_e": {"F1": -0.84, "Si2": 2.51, "H3": -0.18, "H4": -0.37, "F5": -0.86}, "work_function_eV": {"clean": 5.15, "with_it": 5.55}, "d_band_centre_of_the_bonded_atoms_when_clean_eV": -1.6, "largest_move_of_a_slab_atom_Å": 0.25, "wavenumbers_cm-1": "39 52 105 167 202 295 308 386 444 614 735 825 852 1534 1634", "structure_Å": "F1 0.00 0.00 3.14; Si2 0.50 0.07 1.62; H3 -1.19 0.77 1.14; H4 1.75 -1.18 1.65; F5 1.42 1.43 1.66; Rh(s) 1.33 -1.88 0.16; Rh(s) -0.88 -0.37 -0.04"}}, "notes": ["SiH2F2* has no energy, as it relaxed to SiF2* + 2 H*.", "Past the top further bonds part, to give SiF2* + 2 H*, so the path doesn't end at the equation's products, and any backward rate follows only from detailed balance."], "doubts": ["Some of these results are doubtful; see the notes after them."], "notes_on_the_results": {"doubts": ["On PET-MAD the molecule broke as it landed in 106 of 112 tries, so it probably also has a faster way to split than this one."]}, "run_times": ["a search for a fragment's poses with the learned potential PET-MAD (77 atoms): 819 s on 16 vCPUs (AMD EPYC).", "a search for a step's saddles with the learned potential PET-MAD (77 atoms): 1,111 s on 16 vCPUs (AMD EPYC).", "rev-vdW-DF2 search for a saddle and its ends in our DFT code, with the learned potential PET-MAD choosing the steps (77 atoms): 401 s on 16 vCPUs (AMD EPYC).", "rev-vdW-DF2 relaxation of a slab in our DFT code (72 atoms): 34 s on 16 vCPUs (AMD EPYC).", "rev-vdW-DF2 single point on a slab in our DFT code, with a search for lower electronic states, 3 runs (72 to 77 atoms): 25 to 867 s each on 16 vCPUs (AMD EPYC, Intel Xeon).", "r²SCAN+rVV10 single point on a slab in our DFT code, with a search for lower electronic states, 2 runs (72 to 77 atoms): 122 to 138 s each on 16 vCPUs (AMD EPYC).", "optB88-vdW single point on a slab in our DFT code, with a search for lower electronic states, 2 runs (72 to 77 atoms): 38 to 54 s each on 16 vCPUs (AMD EPYC).", "RPBE single point on a slab in our DFT code, with a search for lower electronic states, 2 runs (72 to 77 atoms): 29 to 38 s each on 16 vCPUs (AMD EPYC).", "rev-vdW-DF2 relaxation of a held top in our DFT code, with the learned potential PET-MAD choosing the steps (77 atoms): 429 s on 16 vCPUs (Intel Xeon).", "rev-vdW-DF2 force constants of an adsorbate by finite differences in our DFT code (77 atoms): 814 s on 16 vCPUs (Intel Xeon)."]}